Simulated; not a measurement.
{"film": "amorphous In–Ga–Zn oxide (In:Ga:Zn = 3:1:2)", "defect": "an oxygen vacancy", "method": "Plane-wave PAW DFT in VASP 6.6.1, with the potentials In_d, Ga_d_GW, Zn, O and H, at 450 eV, in a periodic amorphous cell of about 72 metal atoms, made self-consistent at the one k-point (¼, ¼, ¼). Each run begins with a rough one in PBEsol, which in a charged cell gives a BRMIX warning, as it starts from neutral atoms. Every run is a single point at a structure that r²SCAN relaxed in our DFT code, in a cell that a learned potential had quenched. A defect's structure is a minimum from a search about one site. It needn't be the lowest there, nor its charge the stable one. The cell has one defect for about 100 O, and a uniform background cancels any charge. Its O are matched to the perfect film's by the least movement, which also names any vacant site, and a distance from the defect is from the nearest of that site and its H. r²SCAN and LAK are meta-GGAs, and HSE06 is a screened hybrid. A shift is a core electron's binding energy, as XPS sees it, less its element's mean in the perfect cell. An initial-state shift has no hole, and is that of the depth of r²SCAN's 1s level, for the metals too. A shift with the hole comes from the cost in total energy of taking an electron from one atom's O 1s, In 3d, Ga 2p or Zn 2p shell and out of the cell, while the valence electrons relax, without spin, and the atoms and the other core electrons are held. That cost less the 1s level's depth is set against its mean over eight O, or two atoms of that metal, drawn at random from the perfect cell, and the difference is added to the initial-state shift. A defect's cell is aligned with the perfect one on the levels of the half of the atoms that lie furthest from the defect. The atoms described are any hydroxyl's O, the nearest metal to any H on metal and, where electrons are trapped, the nearby metal or pair of metals whose spheres gain most s electrons in r²SCAN. Beside an H, those must also match the metals that hold the electrons in our DFT code. If that leaves no O or no metal, the most changed one is added, which is that within 4 Å whose 1s level the defect moves most, up or down. In, Ga and Zn count as bonded to O within 2.65, 2.35 and 2.5 Å, and to H within 2.45, 2.2 and 2.25, and H to O within 1.3.", "film's_making": "The film is modelled by 7 cubic, periodic and stoichiometric cells of 168 atoms, with no surface and no hydrogen of their own. A learned potential cooled each from a melt, at 10 K/ps from 1,900 to 700 K, at no pressure. 1 more of this film's cells was dropped for beginning to crystallise. r²SCAN relaxed the cells to zero pressure, though a cube keeps a shear stress of about 1 GPa, and aged them: it put a vacancy (neutral, and +2) or a proton at each O, or a hydride beside each metal atom, relaxed, undid that and relaxed again, and kept any form that was over 0.04 eV lower with no O–O or metal–metal bond. A wider search can still find lower ones. A sputtered or ALD film isn't made so, and its structure may differ.", "known_errors": "An initial-state shift can have the wrong sign beside a defect: in our first 450 or so defects, r²SCAN's hole added 0.4 to 1.0 eV at a hydroxyl, and took 0.3 to 1.0 eV from a metal with trapped electrons, 0.2 ± 0.1 from a hydride's metal and 0.1 ± 0.2 from an O beside a vacancy. Beside a charged defect that was alone, with no free carriers, the shifts would be roughly 0.2 eV higher for each positive charge and lower for each negative one, which can be 100% of them, and that isn't added. The few drawn atoms leave the zero of the shifts with a hole unsure by about 0.04 eV, or 8% of a shift of 0.5 eV. In five defects' cells, a cutoff of 600 eV or four k-points moved r²SCAN's shifts by at most 0.01 eV, or 2% of their mean size. Between gases, such shifts were within about 5% of those of PySCF with all electrons, though each metal had only two or three gases. No larger cell was tried, and no second code has repeated a film.", "lab_check": "Against hydroxyls' measured O 1s shifts in eight crystalline hydroxides and oxyhydroxides, r²SCAN's were 14% (0.16 eV) off on average, mostly too small, which passes our bar of 25%. LAK's and HSE06's were 12% off. In amorphous InGaZnO₄, ZnGa₂O₄ and ZnAl₂O₄, seven separations of O 1s from a metal's line, less the same in that metal's own oxide, were 92% (0.23 eV) off in r²SCAN, which misses that bar, though the sources themselves scatter by 0.1 to 0.3 eV. The shifts of metal–metal bonds in GaSe and InSe had the right sign and were 33% too small, but are too few for a test. No shift at a vacancy or a hydride was checked.", "series": "XPS shifts: oxygen vacancies in amorphous In–Ga–Zn oxide (In:Ga:Zn = 3:1:2)", "cell": {"name": "cell 4, site 155", "atoms_with_no_defect": "In36 Ga12 Zn24 O96", "side_Å": 12.93, "film's_density_g/cm³": 6.19}, "charge": "+2", "metals_about_the_vacant_site_in_the_perfect_film": "In3Zn", "atoms_within_4_Å_of_the_defect_or_described_below,_by_their_numbers_in_this_cell,_xyz_in_Å": "the vacant site: 0.00 0.00 0.00; O 123: 0.58 0.27 -1.62; O 87: -1.36 -1.14 0.05; Zn 50: 0.50 -1.56 -0.87; In 8: -1.38 0.78 -0.97; O 143: 0.15 2.02 0.55; In 25: 1.74 1.81 -0.84; In 1: -1.32 -1.48 2.07; O 145: -0.33 0.16 2.95; In 17: 1.26 1.35 2.38; O 163: 2.58 -1.66 -0.77; O 106: -2.61 1.95 0.29; O 124: 2.89 1.36 0.98; O 121: -0.64 -2.13 -2.51; O 114: 0.56 -3.50 -0.33; Zn 51: 3.52 -0.60 0.78; O 94: -2.96 -0.22 -2.24; In 22: -1.35 3.27 1.36; O 137: -1.59 2.08 -2.74; O 107: -3.07 -0.14 2.47; O 80: 0.05 -2.93 2.63", "about_this_form": ["The perfect film here is a lower form of the cell, to which the search for this defect led, though the drawn atoms are the first form's."], "atoms": [{"line": "O 1s of atom 124", "is": "the most changed O within 4 Å", "neighbours_(and_how_many_O_each_metal_has)": "Zn at 2.07 Å (4 O), In at 2.15 Å (5 O), In at 2.20 Å (5 O), In at 2.25 Å (5 O)", "from_the_defect_Å": 3.34, "in_the_perfect_film": "Zn at 1.95 Å (4 O), In at 2.03 Å (5 O), In at 2.09 Å (5 O)", "moved_from_there_Å": 0.27, "initial-state_shift_in_r²SCAN_eV": 0.79, "of_which_the_change_from_the_perfect_film_eV": 0.7, "shift_with_the_hole_eV": {"r²SCAN": 0.56, "LAK": 0.57, "HSE06": 0.61}}, {"line": "In 3d of atom 17", "is": "the most changed metal within 4 Å", "neighbours": "O at 2.07, 2.12, 2.15, 2.23 and 2.28 Å; nearest metal In at 3.28 Å", "from_the_defect_Å": 3.01, "in_the_perfect_film": "O at 2.08, 2.09, 2.09, 2.12 and 2.30 Å; nearest metal In at 3.03 Å", "moved_from_there_Å": 0.41, "initial-state_shift_in_r²SCAN_eV": 0.52, "of_which_the_change_from_the_perfect_film_eV": 0.56, "shift_with_the_hole_eV": {"r²SCAN": 0.47, "LAK": 0.49, "HSE06": 0.51}}], "other_atoms_within_4_Å": {"columns": "the atom (and its neighbours), its distance from the defect in Å, its initial-state shift in r²SCAN, and the change in that from the perfect film, in eV", "rows": ["O 123 (In3Zn, was In3Ga) 1.74 0.12 -0.68", "O 87 (In2Zn, was In4) 1.78 -0.10 0.28", "Zn 50 (5 O, was 4 O) 1.85 -0.18 -0.45", "In 8 (6 O, was 5 O) 1.86 0.07 -0.47", "O 143 (In4) 2.10 0.13 -0.08", "In 25 (5 O) 2.65 0.26 0.02", "In 1 (5 O) 2.87 0.14 -0.17", "O 145 (In3) 2.97 -0.11 -0.05", "O 163 (InGaZn2) 3.16 0.30 -0.19", "O 106 (In2Ga) 3.27 0.07 -0.23", "O 121 (InZn3) 3.35 -0.22 -0.45", "O 114 (In3Zn) 3.56 -0.32 -0.05", "Zn 51 (4 O) 3.66 -0.04 0.43", "O 94 (In3Zn) 3.71 0.43 -0.06", "In 22 (5 O) 3.79 0.37 0.14", "O 137 (In3Ga) 3.79 -0.27 0.01", "O 107 (In3Ga) 3.94 0.55 0.04", "O 80 (In2Ga) 3.94 0.10 0.08"]}, "initial-state_shifts_in_r²SCAN_of_the_cell's_95_O": {"mean_change_from_the_perfect_film_of_the_13_within_4_Å_eV": -0.05, "greatest_eV": {"here": 1.02, "at_the_same_sites_in_the_perfect_film": 1.04}, "number_over_+0.8_eV": {"here": 2, "at_the_same_sites_in_the_perfect_film": 2}}, "rough_addition_to_the_shifts_beside_the_defect_if_it_were_alone,_with_no_background_or_free_carriers,_as_a_point_charge_in_the_film's_calculated_static_permittivity_eV": 0.37, "mean_seconds_for_one_hole_on_16_vCPUs,_with_the_last_two_starting_from_r²SCAN's_orbitals": {"the start in PBEsol": 267, "r²SCAN": 464, "LAK": 600, "HSE06": 2836}, "run_times": ["r²SCAN ground state, with core levels and field gradients, in VASP, 2 runs (167 to 168 atoms): 515 to 606 s each on 16 vCPUs (AMD EPYC).", "single points with a core hole in r²SCAN, then LAK, then HSE06, in VASP, 2 runs (167 atoms): 3,845 to 4,496 s each on 16 vCPUs (AMD EPYC).", "LAK ground state, with core levels and field gradients, in VASP (167 atoms): 695 s on 16 vCPUs (Intel Xeon).", "HSE06 ground state, with core levels and field gradients, in VASP (167 atoms): 2,599 s on 16 vCPUs (Intel Xeon)."]}